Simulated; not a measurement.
{"formula": "TaNb2Au2", "space_group": "I4/mmm", "property": "Mössbauer parameters", "of": {"nucleus": "197Au"}, "method": {"name": "r²SCAN", "program": "dft", "known_error": "Those of linear gold(I) were 11 to 38% too small, and those of square-planar gold(III) up to 1.9 mm/s off, most of all where the measured one is near zero."}, "notes": ["Spin–orbit coupling is left out, which can move the gradients at and beside Ta and Au. In our tests it moved some heavy elements' by next to nothing, and Bi's in Bi₂Se₃ by over half.", "The line was fitted to shifts from −1.47 to +2.45 mm/s, so one outside that range may be further off."], "structure": {"cell": {"a": 3.395, "c": 15.317}, "sites": [["Ta", "2a", 0, 0, 0], ["Nb", "4e", 0, 0, 0.3993], ["Au", "4e", 0, 0, 0.1994]], "relaxed_in": "r²SCAN", "starting_structure": "a calculated one from the Open Quantum Materials Database"}, "values": {"sites": {"Au": {"isomer_shift_mm_per_s": null, "quadrupole_splitting_mm_per_s": -0.91, "Vzz_1e21_V_per_m2": -8.53, "asymmetry": 0, "Vzz_axis": "along c (along its bonds to Nb and Ta)"}}}, "ground_state": {"method": "r²SCAN", "program": "dft", "energy_above_hull_meV_per_atom": 5, "magnetic_order": "none"}, "notes_on_the_results": {"notes": ["The parameters are for atoms at rest. Velocities are for the γ ray of 77.3 keV. The splitting has the sign of eQVzz, for the ground level's tabulated quadrupole moment Q of +547 mb (Stone, IAEA, INDC(NDS)-0833, 2021).", "At Au the isomer shift comes out as +3.85 mm/s.", "By Löwdin's projections in the DFT code, Au's d orbitals hold 9.57 electrons, and dxy + dx²−y² − (dxz + dyz)/2 − dz² is +0.04, with z along the axis of Vzz. These counts move charge from anions to cations, so they compare only between sites with like neighbours, and to about 0.03 electron. A positive imbalance makes Vzz more positive, but uneven p orbitals, which aren't counted, often outweigh it.", "The isomer shift is against a source in Pt, from the density at the nucleus by a straight line that is fitted to the measured shifts of 12 sites. It misses those by nearly a fifth of their range, so the shift isn't given as a value."]}, "run_times": {"this_property": ["r²SCAN single point with electric field gradients (5 atoms, 4,608 k-points): 59 s on 4 vCPUs (Intel Xeon).", "r²SCAN single point with electric field gradients on a coarser k-mesh as a check (5 atoms, 2,352 k-points): 32 s on 4 vCPUs (Intel Xeon).", "r²SCAN single point (5 atoms, 1,125 k-points): 14 s on 4 vCPUs (AMD EPYC).", "Together these used 7.0 vCPU-minutes."]}}